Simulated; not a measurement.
{"series": "The resistance of grain boundaries in Cu (fcc): the misorientation of the (310) twin, on other planes through [001]", "what_changes": "the plane's inclination to (310). A member keeps its usual name, which may be another description of the same boundary.", "about": "These values are gathered from the members' own records, and the series may have further members that aren't given here. A pair of members is compared in the methods that have both. The methods disagree on it if two put it in opposite orders, each by more than any stated margin, and it's otherwise too close to tell if one is within that margin. Signs are counted likewise. A percentage is null where the mean size is within the margin. Agreement between methods doesn't show that they're right.", "quantities": [{"quantity": "the specific resistance at 300 K, in fΩ m²", "methods_and_checks": ["Landauer transmission from plane-wave DFT, in r²SCAN, PBEsol and LAK (the meta-GGA of Lebeda, Aschebrock and Kümmel), across one flat, ordered boundary that r²SCAN relaxed from potentials' proposals. The resistance leaves out the perfect crystals' ballistic one. This method missed its lab check. As a share of what measured polycrystals show for each boundary crossed, which is itself uncertain by up to twofold, the median resistance of clean coincidence boundaries was about 90% in Al, 20% in Cu and 20% in Ni. Against less certain measurements it was about 50% in Au and 80% in Mo. Aluminium's coherent twin resisted 9 times as much as in its one measurement, in each of two programs. Earlier studies by this method missed too, as real boundaries in bulk metals resisted more than the calculated ones."], "members": [{"member": "Σ5 (310)[001] symmetric tilt boundary, at 0°", "r²SCAN": 0.153, "PBEsol": 0.152, "LAK": 0.157}, {"member": "Σ5 (740)/(810)[001] asymmetric tilt boundary, at 11.3°", "r²SCAN": 0.196, "PBEsol": 0.195, "LAK": 0.2}, {"member": "Σ5 (430)/(100)[001] asymmetric tilt boundary, at 18.4°", "r²SCAN": 0.213, "PBEsol": 0.213, "LAK": 0.219}, {"member": "Σ5 (110)/(7-10)[001] asymmetric tilt boundary, at 26.6°", "r²SCAN": 0.21, "PBEsol": 0.209, "LAK": 0.215}, {"member": "Σ5 (670)/(9-20)[001] asymmetric tilt boundary, at 31.0°", "r²SCAN": 0.196, "PBEsol": 0.194, "LAK": 0.201}, {"member": "Σ5 (210)[001] symmetric tilt boundary, at 45°", "r²SCAN": 0.142, "PBEsol": 0.14, "LAK": 0.146}], "agreement": {"margin": 0.005, "all methods": {"on_each_member's_sign": {"agree": 6, "disagree": 0}, "on_each_pair's_order": {"agree": 13, "disagree": 0, "too_close_to_tell": 2}}, "PBEsol against r²SCAN": {"on_each_member's_sign": {"agree": 6, "disagree": 0}, "on_each_pair's_order": {"agree": 13, "disagree": 0, "too_close_to_tell": 2}, "mean_difference": -0.00117, "mean_absolute_difference_as_percent_of_the_mean_size": 0.6, "mean_absolute_difference_in_changes_between_members_as_percent_of_their_mean_size": 2.5}, "LAK against r²SCAN": {"on_each_member's_sign": {"agree": 6, "disagree": 0}, "on_each_pair's_order": {"agree": 13, "disagree": 0, "too_close_to_tell": 2}, "mean_difference": 0.00467, "mean_absolute_difference_as_percent_of_the_mean_size": 2.5, "mean_absolute_difference_in_changes_between_members_as_percent_of_their_mean_size": 2.7}}}]}